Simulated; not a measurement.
{"formula": "Ba2B10O17", "space_group": "P-1", "property": "relaxed structure and ground state", "method": {"name": "r²SCAN+rVV10", "program": "dft", "in_general": "The crystal is relaxed with density functional theory in a plane-wave PAW code, using r²SCAN+rVV10, with spin. That is r²SCAN, a meta-GGA functional, with the nonlocal rVV10 term for dispersion forces. DFT starts from a learned potential's guess (PET-MAD or PET-OMat) where that lies near the starting structure, and from the starting structure too where the guess goes far. A few collinear magnetic orders are tried wherever a moment survives, and the relaxation keeps the starting symmetry unless such an order lowers it. All this is at 0 K, for perfectly ordered crystals, without zero-point energy, spin–orbit coupling or a Hubbard U."}, "structure": {"cell": {"a": 6.692, "b": 9.78, "c": 9.929, "alpha": 77.33, "beta": 83.54, "gamma": 73.82}, "sites": [["Ba", "2i", 0.2255, 0.476, 0.1989], ["Ba", "2i", 0.2538, 0.0199, 0.278], ["B", "2i", 0.0194, 0.7691, 0.4714], ["B", "2i", 0.1445, 0.2535, 0.9847], ["B", "2i", 0.2004, 0.703, 0.8819], ["B", "2i", 0.2377, 0.506, 0.5259], ["B", "2i", 0.2441, 0.1108, 0.7008], ["B", "2i", 0.2531, 0.9953, 0.957], ["B", "2i", 0.2789, 0.8053, 0.6297], ["B", "2i", 0.3015, 0.3885, 0.779], ["B", "2i", 0.3532, 0.2443, 0.4749], ["B", "2i", 0.4814, 0.7334, 0.0199], ["O", "2i", 0.0481, 0.133, 0.6629], ["O", "2i", 0.0413, 0.6522, 0.9551], ["O", "2i", 0.1165, 0.1056, 0.0109], ["O", "2i", 0.1223, 0.6243, 0.4422], ["O", "2i", 0.154, 0.3171, 0.8364], ["O", "2i", 0.1589, 0.7865, 0.7527], ["O", "2i", 0.1589, 0.2314, 0.43], ["O", "2i", 0.1777, 0.8301, 0.5121], ["O", "2i", 0.244, 0.4995, 0.6657], ["O", "2i", 0.3246, 0.2518, 0.0526], ["O", "2i", 0.3202, 0.0147, 0.82], ["O", "2i", 0.3369, 0.8701, 0.0462], ["O", "2i", 0.3511, 0.3965, 0.4627], ["O", "2i", 0.3927, 0.1638, 0.6162], ["O", "2i", 0.3896, 0.6605, 0.9371], ["O", "2i", 0.4812, 0.8094, 0.6281], ["O", "2i", 0.482, 0.365, 0.8407]], "relaxed_in": "r²SCAN+rVV10", "starting_structure": "a measured one from the Crystallography Open Database", "before_relaxation": {"space_group": "P-1", "cell": {"a": 6.713, "b": 9.87, "c": 10, "alpha": 76.86, "beta": 83.2, "gamma": 73.33}, "sites": [["Ba", "2i", 0.2269, 0.4766, 0.2026], ["Ba", "2i", 0.2517, 0.0198, 0.2783], ["B", "2i", 0.0182, 0.7677, 0.4733], ["B", "2i", 0.1418, 0.2532, 0.9828], ["B", "2i", 0.2059, 0.7041, 0.8825], ["B", "2i", 0.2378, 0.5043, 0.5288], ["B", "2i", 0.2439, 0.1106, 0.6989], ["B", "2i", 0.2587, 0.995, 0.9553], ["B", "2i", 0.2772, 0.8027, 0.6299], ["B", "2i", 0.3035, 0.3872, 0.7813], ["B", "2i", 0.3543, 0.2433, 0.4757], ["B", "2i", 0.487, 0.7331, 0.0173], ["O", "2i", 0.0475, 0.135, 0.6623], ["O", "2i", 0.0517, 0.6559, 0.9628], ["O", "2i", 0.123, 0.1037, 0.0101], ["O", "2i", 0.1233, 0.6236, 0.4456], ["O", "2i", 0.1565, 0.3162, 0.8349], ["O", "2i", 0.157, 0.7825, 0.7529], ["O", "2i", 0.1627, 0.2303, 0.429], ["O", "2i", 0.1735, 0.8308, 0.5133], ["O", "2i", 0.248, 0.4976, 0.6664], ["O", "2i", 0.3154, 0.2558, 0.0539], ["O", "2i", 0.3202, 0.0135, 0.8183], ["O", "2i", 0.3457, 0.8702, 0.0435], ["O", "2i", 0.3471, 0.3961, 0.4653], ["O", "2i", 0.3942, 0.1611, 0.6153], ["O", "2i", 0.3974, 0.6653, 0.9311], ["O", "2i", 0.4782, 0.8061, 0.6269], ["O", "2i", 0.4793, 0.3664, 0.8446]]}}, "values": {"volume_Å3_per_atom": 10.48, "density_g_per_cm3": 3.58, "formation_energy_eV_per_atom": -2.807, "cohesive_energy_eV_per_atom": 6.8, "band_gap_eV": 6.53, "least_direct_gap_eV": 6.6, "magnetic_order": "none"}, "measured": ["Measured at an unlisted temperature: a = 6.713 Å, b = 9.870 Å, c = 10.000 Å, α = 76.86°, β = 83.20° and γ = 73.33° (Liu et al., Dalton Transactions, 2014; COD 7031260). The relaxed volume is 1.5% smaller. In the measured cell, the relaxed fractional coordinates put every atom within 0.13 Å of its measured place."], "notes_on_the_results": {"notes": ["Relaxed Ba₂B₁₀O₁₇: space group P-1, 58 atoms in the primitive cell, 10.48 Å³ per atom, 3.58 g/cm³", "Neighbours: Ba1 has 12 O at 2.72 to 3.24 Å. Ba2 has 10 O at 2.70 to 3.08 Å [1 more O at 3.53 Å]. B1, B2, B9 and B10 have 4 O at 1.44 to 1.50 Å. B3, B4, B5, B6, B7 and B8 have 3 O at 1.35 to 1.39 Å. O1, O3, O4, O5, O6, O8, O11, O12, O13, O14 and O17 have 2 B at 1.35 to 1.50 Å (120 to 135° apart) and 1 Ba at 2.70 to 3.00 Å. O2, O7, O10 and O15 have 2 B at 1.36 to 1.48 Å (119 to 130° apart) and 2 Ba at 2.72 to 3.13 Å. O9 has 2 B at 1.38 and 1.39 Å (135° apart) and 1 Ba at 3.24 Å. O16 has 2 B at 1.36 and 1.49 Å (124° apart) and 2 Ba at 3.08 and 3.19 Å. The shortest Ba–B distance is 3.18 Å.", "Formation energy: −2.807 eV per atom, from bcc Ba (space group Im-3m), α-rhombohedral B (space group R-3m) and O₂ molecules.", "Magnetism: no moments survive from a start with parallel spins.", "Band gap (r²SCAN+rVV10): 6.53 eV, indirect, from the zone-boundary point k = (0.5, 0, 0) to the zone-boundary point k = (0, 0, 0.5). The least direct gap is 6.60 eV, at the zone-boundary point k = (0.5, 0, 0). Here k is in the reciprocal axes of the conventional cell."]}, "run_times": {"this_calculation": ["The learned potential PET-MAD, first guess at the structure, which DFT may not use (58 atoms): 33 s on 4 vCPUs (AMD EPYC).", "r²SCAN+rVV10 single point, 2 runs (58 atoms): 26 s (18 k-points, spin-polarised) and 28 s (72 k-points) on 16 vCPUs (AMD EPYC).", "r²SCAN+rVV10 relaxation (58 atoms, 18 k-points, 7 steps): 35 s on 16 vCPUs (Intel Xeon).", "r²SCAN+rVV10 single point with band energies, 3 runs (58 atoms, 18 k-points): from 13 s (bands at 15 k-points) to 36 s (bands at 78 k-points) on 16 vCPUs (AMD EPYC), summing to 67 s.", "Together these used 44 vCPU-minutes."]}}